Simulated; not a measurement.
{"formula": "HfSe3", "space_group": "P2_1/m", "property": "lattice thermal conductivity", "of": {"temperature_K": 300}, "method": {"name": "the phonons' Boltzmann equation with three-phonon, four-phonon and isotope scattering, and wave-like tunnelling between branches, on forces from r²SCAN+rVV10", "program": "The DFT code, phono3py 4.13 and FourPhonon 1.3, with our own scripts for the force constants", "known_error": "In our test of r²SCAN+rVV10 near 300 K on 14 crystals of layers or chains, and none of molecules, it was typically a factor of 1.4 from the measured value, and mostly too high."}, "notes": ["The conductivity is a mean over directions, for the perfect lattice as it is at 0 K, whether or not that survives to this temperature.", "The force constants were fitted to the forces in 178 randomly displaced supercells, with Born charges found by perturbation theory with r²SCAN.", "Across weak bonds the value is the least sure: in three layered crystals, other random supercells moved it by 11 to 24%, and the ratio of the best direction to the worst by up to 37%.", "The strongest bonds set the cubic forces' share, which says little of a loosely held atom.", "The carriers' medians are weighted by the heat that each mode carries, and that of the free path needn't be the product of the other two. These medians follow whichever modes still carry the heat, so more scattering can raise them.", "The carriers' speed along a direction is only its part that way, and the figures that name no direction are of the mean.", "Branches are counted from the lowest at each wavevector.", "The phonons' mesh has 1,309 wavevectors, and a listed mode's share of the heat is that of all its equivalent wavevectors together. The modes nearest Γ also stand for the longer waves that the mesh misses, so their shares, and those of the lowest frequencies, depend on the mesh.", "Tunnelling between branches is in the conductivity, and is left out of the shares of the heat and of the medians. Tunnelling isn't calculated again for any figure in grains, with one isotope or without four-phonon scattering.", "The grains' walls are taken to scatter every phonon.", "Wavevectors q are in the reciprocal axes of the conventional cell.", "The values leave out spin–orbit coupling.", "The remaining notes are on the crystal's structure and ground state.", "With spin–orbit coupling a gap in r²SCAN+rVV10 is usually too narrow, so it needn't be nearer the real one than the gap without."], "caution": "The crystal's structure or ground state is in some doubt; see the notes after the results.", "values": {"conductivity_W_per_m_K": 4.5, "conductivity_by_axis_W_per_m_K": {"a": 4.5, "b": 8.2, "c": 0.91}, "principal_conductivities_W_per_m_K": [0.86, 4.5, 8.2], "isotopically_pure_conductivity_W_per_m_K": 4.6, "conductivity_in_100_nm_grains_W_per_m_K": 3.0, "lattice_thermal_diffusivity_mm2_per_s": 2.7, "isochoric_heat_capacity_MJ_per_m3_K": 1.67, "heat_carriers": {"median_free_path_nm": 40, "median_speed_km_per_s": 1.9, "median_lifetime_ps": 18, "percent_of_heat_capacity_that_carries_half_the_heat": 1.6}, "heat_carriers_along_the_best_direction": {"median_speed_km_per_s": 1.9, "median_lifetime_ps": 18, "percent_of_heat_capacity_that_carries_half_the_heat": 1.1}, "heat_carriers_along_the_worst_direction": {"median_speed_km_per_s": 1.3, "median_lifetime_ps": 64, "percent_of_heat_capacity_that_carries_half_the_heat": 0.08}, "frequency_below_which_heat_is_carried_cm-1": {"50%": 43, "90%": 95}, "percent_of_heat_by_frequency_cm-1": {"0 to 20": 13, "20 to 40": 35, "40 to 60": 23, "60 to 80": 15, "80 to 100": 6, "100 to 120": 3, "120 to 140": 2, "over 140": 4}, "percent_of_heat_by_branch": {"1": 24, "2": 25, "3": 28, "4": 3, "5": 2, "6": 3, "7 to 24": 14}, "modes_that_carry_the_most_heat": [{"branch": 3, "at": "q = (0, 1/17, 0)", "equivalent_wavevectors": 2, "frequency_cm-1": 23, "speed_km_per_s": 4.3, "lifetime_ps": 97, "percent_of_heat": 2.6}, {"branch": 3, "at": "q = (0, 1/17, 1/7)", "equivalent_wavevectors": 4, "frequency_cm-1": 25, "speed_km_per_s": 4.0, "lifetime_ps": 66, "percent_of_heat": 2.6}, {"branch": 3, "at": "q = (1/11, 1/17, 0)", "equivalent_wavevectors": 4, "frequency_cm-1": 28, "speed_km_per_s": 3.7, "lifetime_ps": 66, "percent_of_heat": 2.3}, {"branch": 2, "at": "q = (1/11, 0, 0)", "equivalent_wavevectors": 2, "frequency_cm-1": 11, "speed_km_per_s": 1.9, "lifetime_ps": 330, "percent_of_heat": 2.0}, {"branch": 2, "at": "q = (0, 1/17, 0)", "equivalent_wavevectors": 2, "frequency_cm-1": 10, "speed_km_per_s": 1.9, "lifetime_ps": 350, "percent_of_heat": 1.9}, {"branch": 3, "at": "q = (1/11, 1/17, −1/7)", "equivalent_wavevectors": 4, "frequency_cm-1": 29, "speed_km_per_s": 3.6, "lifetime_ps": 57, "percent_of_heat": 1.7}, {"branch": 3, "at": "q = (1/11, 1/17, 1/7)", "equivalent_wavevectors": 4, "frequency_cm-1": 30, "speed_km_per_s": 3.5, "lifetime_ps": 52, "percent_of_heat": 1.4}, {"branch": 1, "at": "q = (0, 1/17, 1/7)", "equivalent_wavevectors": 4, "frequency_cm-1": 11, "speed_km_per_s": 1.7, "lifetime_ps": 180, "percent_of_heat": 1.3}], "heat_capacity_weighted_anharmonic_linewidth_percent_of_frequency": 2.2, "cubic_forces_at_classical_thermal_displacements_percent_of_harmonic": 17, "four_phonon_percent_of_heat_carrying_phonons_scattering": 11, "tunnelling_percent_of_conductivity": 2}, "structure": {"cell": {"a": 5.404, "b": 3.726, "c": 9.464, "beta": 97.66}, "sites": [["Hf", "2e", 0.214, 0.25, 0.3435], ["Se", "2e", 0.047, 0.25, 0.8259], ["Se", "2e", 0.6117, 0.25, 0.8307], ["Se", "2e", 0.7372, 0.25, 0.4469]], "relaxed_in": "r²SCAN+rVV10", "starting_structure": "a calculated one from the Materials Project"}, "ground_state": {"method": "r²SCAN+rVV10", "program": "dft", "energy_above_hull_meV_per_atom": 0, "magnetic_order": "none"}, "notes_on_the_results": {"notes": ["The direction of the lowest principal value lies 1° from the normal to a and b.", "The conductivity would be 17% higher without four-phonon scattering, and 4% lower in the relaxation-time approximation.", "Our own correction for the longest sound waves, which phono3py's mesh samples poorly, gives 9% of the conductivity.", "A separate calculation of its harmonic spectrum, by frozen waves, found no imaginary mode at its own wavevectors.", "The remaining notes are on the crystal's structure and ground state.", "At its size, the gap in r²SCAN+rVV10 is typically 20 to 40% too narrow, by our tests, and can be under half the real one."]}, "run_times": {"this_property": ["Drawing of randomly displaced supercells: 2 s on 4 vCPUs (AMD EPYC).", "r²SCAN+rVV10 single point, 138 runs: from 9 s (32 atoms, 2×2×2 k-mesh) to 29 s (40 atoms, 12 k-points) on 16 vCPUs (AMD EPYC), summing to 37 min.", "r²SCAN+rVV10 single point, 44 runs (24 atoms): from 19 s to 37 s (both of those: 12 k-points) on 4 vCPUs (AMD EPYC), summing to 20 min.", "r²SCAN DFPT permittivity and Born charges with their ground state (8 atoms, 126 k-points, 840-point k-mesh for the density and further k-points of its own for the field's response): 10 min on 16 vCPUs (Intel Xeon).", "phono3py and FourPhonon, phonon Boltzmann transport with three-phonon scattering and randomly sampled four-phonon processes, after a fit of force constants to given forces (8 atoms, 1,309 three-phonon q-points): 5.1 min on 16 vCPUs (Intel Xeon).", "Together these used 15 vCPU-hours."]}}